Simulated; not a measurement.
{"step": "AlH* → Al* + H*", "face": "Al₃Ta(110)", "about": "Part of a network of reactions for the thermal atomic layer deposition of Al3Ta on itself. The slab was cut from the crystal at rev-vdW-DF2's lattice (a = 3.846, c = 8.550 Å), and is 8.1 Å thick, with its lowest 57% of atoms held and Al outermost. In rev-vdW-DF2 it had the lowest surface energy of 23 endings of 9 low-index faces that aren't polar, each in its smallest cell, at chemical potentials midway between those of the film's equilibria with its two neighbouring solids. In rev-vdW-DF2's tests of this slab with Cl, CO and an adatom, a finer k-mesh than the energies' moved an energy of adsorption by up to 0.01 eV (0.7%), a wider cell (where the site was the same) by 0.01 eV (0.6%), and more held layers by 0.04 eV (2.3%), where the percentages are of those energies' mean size.", "method": "Plane-wave PAW DFT in our DFT code. rev-vdW-DF2 made the structures and vibrations, from starts that learned potentials proposed, and r²SCAN+rVV10, optB88-vdW and RPBE are single points on those structures. optB88-vdW is close kin to rev-vdW-DF2, so their agreement shows little, and RPBE has no dispersion, so it binds large fragments too weakly. A star marks what is adsorbed. Each fragment is alone in its cell on a clean face, where a film that grows is crowded and rough. Energies are electronic, with no zero-point energy unless they say so. The slab is Al66Ta18, with its lowest 48 atoms held, in a cell of 1.40 nm² by 22.5 Å, with a dipole correction. Its k-mesh is 2×2 shifted for structures and 3×3 for energies, which are extrapolated from a Gaussian smearing of 0.2 eV. Each energy had a search for lower electronic states. rev-vdW-DF2's also tested for a magnet, and the other methods have spin only where it found one. Wavenumbers are with the slab held still, so by the reduced mass the stretch of a bond to one of its atoms is too low, by up to about half where that atom is much the lighter. Reactants and products are each at their lowest found, and apart, from runs that aren't among those timed here. Atoms count as bonded within 1.22 times the sum of their covalent radii plus 0.1 Å, and hollows of different stacking aren't told apart.", "search": "The learned potential PET-MAD began 18 scans and 40 guesses with the bonds half made, and refined the lowest, which it also tried at 24 other places. Another learned potential climbed from 32 copies of the lowest tops. DFT tried 4 of the lowest paths, and a lower one may exist. Moves between sites and conformers are taken to be faster than the step. One calculator jumped between all these structures, which is the likely cause of any warning on its trajectory's energy.", "known_errors": ["Against 15 barriers of small molecules on Ru, Rh, Ir and NiAl, derived from measurements (three are those of functionals that match molecular beams, one of them RPBE), the mean absolute error was 0.41 eV (46% of the mean size) in rev-vdW-DF2, 0.50 (55%) in r²SCAN+rVV10, 0.35 (39%) in optB88-vdW and 0.16 (18%) in RPBE. On average rev-vdW-DF2 put the 7 from the gas 0.56 eV (77%) too low, the 5 splittings on the surface 0.29 eV (31%) too low and the 3 recombinations 0.28 eV (22%) too high. In rev-vdW-DF2, 29 differences between them of over 0.2 eV (0.87 on average) were 58% off, and 86% had the right sign. So rev-vdW-DF2 missed our pass mark (0.2 eV and 25%, with differences under 50% off and 85% right in sign). RPBE met it. Trends between faces are barely tested. No measured case had a halogen, a precursor or a large ligand, or was on Mo or a silicide.", "In all 26 whole reactions that were checked against tabulated enthalpies (of metal halides, carbonyls and RuO₄), all four methods put the way from the gaseous precursor to the film too far uphill, by a mean 1.6 to 1.9 eV a molecule (47% to 57% of the mean size). Their spread doesn't show this error, and how it's shared among the steps is unknown.", "A random 162 steps were searched again on PET-MAD alone, about three times as hard and from another seed. In rev-vdW-DF2 its top was over 0.1 eV lower (about 14% of a typical barrier) in 24, and that much higher in 11. Only 10 of the lower ones were converged saddles that lead to the products, and those were at most 0.5 eV lower.", "As a test of the program alone, VASP made r²SCAN+rVV10 single points on the same structures for 1099 steps of smaller fragments without spin. Its barriers differed from our DFT code's by a mean 0.004 eV (0.6% of their mean size), and by at most 0.03."], "outcome": "The top is a saddle that was converged on DFT's forces, with a negative curvature along its mode. DFT relaxations from its two sides gave the structures before and after it. Those could stop at 0.05 eV/Å, so either may be a shelf and no true minimum.", "top_above_the_reactants_eV": {"rev-vdW-DF2": 0.04, "r²SCAN+rVV10": 0.06, "optB88-vdW": 0.03, "RPBE": 0.03, "range": "0.03 eV, of values near zero (0.03 eV without RPBE)"}, "reaction_energy_eV": {"rev-vdW-DF2": -0.11, "r²SCAN+rVV10": -0.16, "optB88-vdW": -0.1, "RPBE": -0.13, "range": "0.06 eV, 48% of their mean size (0.06 eV without RPBE)", "signs": "agree"}, "rates": {"about": "By transition-state theory, at kT/h over the highest in free energy of the top and the two sides, with no tunnelling, diffusion or count of equivalent paths. Where two fragments meet, a constant is per site, and is to be multiplied by both coverages. The adsorbate's atoms vibrate harmonically on a rigid slab, with imaginary modes and those under 50 cm⁻¹ raised to that, which understates the entropy of what is loosely bound.", "°C": [200, 300, 400], "forward": {"rev-vdW-DF2_zero_point_change_to_the_top_eV": -0.03, "rev-vdW-DF2_prefactor_over_the_top_at_300_°C_per_s": "8.3e+12", "log10_rate_constant_per_s": {"rev-vdW-DF2": [12.8, 12.8, 12.9], "r²SCAN+rVV10": [12.5, 12.7, 12.7], "optB88-vdW": [12.8, 12.9, 12.9], "RPBE": [12.8, 12.9, 12.9], "range": [0.3, 0.2, 0.2], "range_without_RPBE": [0.3, 0.2, 0.2]}}, "backward": {"rev-vdW-DF2_zero_point_change_to_the_top_eV": -0.02, "rev-vdW-DF2_prefactor_over_the_top_at_300_°C_per_s": "8.3e+12", "log10_rate_constant_per_s": {"rev-vdW-DF2": [11.5, 11.8, 12.0], "r²SCAN+rVV10": [10.8, 11.2, 11.5], "optB88-vdW": [11.7, 12.0, 12.1], "RPBE": [11.4, 11.7, 11.9], "range": [0.9, 0.8, 0.6], "range_without_RPBE": [0.9, 0.8, 0.6]}}}, "in_rev-vdW-DF2": {"apart": {"AlH*": "Al to 5 Al; H to 1 Al", "Al*": "Al to 5 Al", "H*": "H to 2 Al"}, "along_the_path": {"before": {"eV_against_the_top_on_the_structures_mesh": -0.04, "parting_Al1–H2_Å": 1.9, "bonded": "Al to 4 Al; H to 1 Al"}, "top": {"eV_against_the_top_on_the_structures_mesh": 0.0, "parting_Al1–H2_Å": 2.36, "bonded": "Al to 5 Al; H to 1 Al"}, "after": {"eV_against_the_top_on_the_structures_mesh": -0.22, "parting_Al1–H2_Å": 3.73, "bonded": "Al to 5 Al; H to 2 Al"}}, "at_the_top": {"bonds_to_the_slab_Å": {"Al1–Al(s)": [2.7, 2.76, 2.87, 2.88, 3.01], "H2–Al(s)": [1.65]}, "bader_charge_e": -0.55, "bader_charges_e": {"Al1": 0.19, "H2": -0.74}, "work_function_eV": {"clean": 4.01, "with_it": 4.21}, "largest_move_of_a_slab_atom_Å": 0.24, "wavenumbers_cm-1": "254i 108 189 217 518 1544", "structure_Å": "Al1 0.00 0.00 1.46; H2 -1.39 -1.87 1.85; Al(s) 0.11 0.05 -1.23; Al(s) -1.26 -2.12 0.22; Al(s) 1.46 2.20 0.03; Al(s) 1.46 -2.03 0.05; Al(s) -1.23 2.19 0.07"}}, "run_times": ["a search for a fragment's poses with the learned potential PET-MAD (86 atoms): 217 s on 16 vCPUs (Intel Xeon).", "a search for a step's saddles with the learned potential PET-MAD (86 atoms): 1,000 s on 16 vCPUs (Intel Xeon).", "rev-vdW-DF2 search for a saddle and its ends in our DFT code, with the learned potential PET-MAD choosing the steps, 2 runs (86 atoms): 380 to 527 s each on 16 vCPUs (AMD EPYC).", "rev-vdW-DF2 relaxation of a slab in our DFT code (84 atoms): 35 s on 16 vCPUs (AMD EPYC).", "rev-vdW-DF2 single point on a slab in our DFT code, with a search for lower electronic states, 3 runs (84 to 86 atoms): 15 to 270 s each on 16 vCPUs (AMD EPYC).", "r²SCAN+rVV10 single point on a slab in our DFT code, with a search for lower electronic states, 2 runs (84 to 86 atoms): 89 to 339 s each on 16 vCPUs (AMD EPYC, Intel Xeon).", "optB88-vdW single point on a slab in our DFT code, with a search for lower electronic states, 2 runs (84 to 86 atoms): 43 to 54 s each on 16 vCPUs (AMD EPYC, Intel Xeon).", "RPBE single point on a slab in our DFT code, with a search for lower electronic states, 2 runs (84 to 86 atoms): 25 to 40 s each on 16 vCPUs (AMD EPYC, Intel Xeon).", "searches for saddles and their ends with a learned potential, and not DFT (86 atoms): 5 s on one shared H100.", "rev-vdW-DF2 force constants of an adsorbate by finite differences in our DFT code (86 atoms): 161 s on 16 vCPUs (AMD EPYC)."]}